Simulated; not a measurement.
{"formula": "CsCeSnSe4", "space_group": "P2_1/m", "property": "electric field gradients and quadrupole couplings", "method": {"name": "r²SCAN+rVV10", "program": "dft", "known_error": "In our tests on 74 crystals, none a known magnet or with a U, 83 quadrupole couplings lay typically 10% from the measured ones, but small ones can be far off, and in four salts with nearly degenerate d orbitals Fe's Mössbauer splittings were mostly 1.6 to 3 times too large."}, "notes": ["The gradients are for atoms at rest. Vzz is the tensor's principal value of largest size. A coupling is the size of eQVzz/h, for the isotope's tabulated quadrupole moment Q (Stone, IAEA, INDC(NDS)-0833, 2021). A site's number counts its element's sites in the structure's order.", "Spin–orbit coupling is left out, which can move the gradients at and beside Ce and Sn. In our tests it moved some heavy elements' by next to nothing, and Bi's in Bi₂Se₃ by over half.", "The gradients are those of the magnetic state, whose order, uneven filling of the orbitals or slight distortion can give a site a gradient or an asymmetry that the structure's symmetry forbids. Where it makes a site's atoms differ, the largest is given. An NQR line leaves out the hyperfine field of that order, which would split it.", "The remaining notes are on the crystal's structure and ground state.", "r²SCAN leaves the 4f electron of trivalent Ce at the Fermi level, which can make an insulator a metal. A partly filled 4f shell has several states in r²SCAN, and a calculation can end in one that is up to 0.1 eV per atom above the lowest.", "r²SCAN+rVV10 can choose the wrong magnetic order, or give one to a crystal that really has none."], "caution": "Some of these results are doubtful; see the notes after them.", "values": {"sites": {"Cs": {"Vzz_1e21_V_per_m2": 4.44, "asymmetry": 0.18, "Vzz_axis": "at 57° to its shortest bond (to Se)", "isotope": "133Cs", "quadrupole_coupling_size_MHz": 0.368, "highest_NQR_line_MHz": 0.079}, "Ce": {"Vzz_1e21_V_per_m2": null}, "Sn": {"Vzz_1e21_V_per_m2": -4.16, "asymmetry": 0.88}, "Se1": {"Vzz_1e21_V_per_m2": 34.4, "asymmetry": 0.19}, "Se2": {"Vzz_1e21_V_per_m2": 27.8, "asymmetry": 0.11}, "Se3": {"Vzz_1e21_V_per_m2": 28.3, "asymmetry": 0.02}}}, "structure": {"cell": {"a": 7.024, "b": 7.178, "c": 9.746, "beta": 108.77}, "sites": [["Cs", "2e", 0.2573, 0.25, 0.4435], ["Ce", "2e", 0.2688, 0.25, 0.945], ["Sn", "2e", 0.7188, 0.25, 0.8286], ["Se", "2e", 0.9219, 0.25, 0.6609], ["Se", "2e", 0.947, 0.25, 0.0863], ["Se", "4f", 0.4736, 0.5176, 0.7937]], "relaxed_in": "r²SCAN+rVV10", "starting_structure": "a calculated one from the Alexandria database"}, "ground_state": {"method": "r²SCAN+rVV10", "program": "dft", "energy_above_hull_meV_per_atom": 7, "magnetic_order": "antiferromagnetic", "kind_of_order_is_decided_in_this_method": false}, "notes_on_the_results": {"notes": ["In 10²¹ V/m², Vzz comes out as +8.68 (asymmetry 0.94) at Ce. That isn't given as a value, since the f shell may be partly filled, and this calculation can't be relied on for which of its orbitals are filled.", "Where the asymmetry is near 1, Vzz's sign and axis say little.", "The remaining notes are on the crystal's structure and ground state.", "The magnetic order is undecided, since the states that were compared may fill their orbitals differently.", "Beside the open 4f shell of trivalent Ce, the gap in r²SCAN+rVV10 usually opens at the 4f levels, and one of this size was typically a third of HSE06's in our tests."]}, "run_times": {"this_property": ["r²SCAN+rVV10 single point with electric field gradients, with its SCF unconverged, 2 runs (28 atoms, 48 k-points, spin-polarised): 9.3 to 18 min each on 16 vCPUs (Intel Xeon).", "r²SCAN+rVV10 single point with electric field gradients (28 atoms, 48 k-points, spin-polarised): 14 min on 32 vCPUs (Intel Xeon).", "Together these used 15 vCPU-hours."]}}